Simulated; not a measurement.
{"material": "amorphous SiO₂/largely crystalline HfO₂ with an oxide layer of 75% Zr and 25% Hg", "family": "dipole layers between amorphous silica and largely crystalline hafnia", "design": {"dopant": "Zr", "codopant": "Hg", "share": 25}, "added_cations_1e14_per_cm2": {"Hg": 1.81, "Zr": 5.44}, "method": "Learned potentials made this structure. NEP89 quenched the two films, and PET-MAD relaxed them, and then, with every mass set to 25 u, melted the middle of the stack at 5000 K, held it at 3200 K for 4.5 ps, cooled it to 1400 K in 9 ps and then to 100 K, and relaxed it. r²SCAN at 500 eV (PAW, Γ point, dipole correction) then relaxed it for up to 12 steps, towards 0.12 eV/Å. Atoms tagged 0 stayed where the potentials put them, and those tagged 2 moved as one body. The undoped stacks' and crystalline oxides' values were calculated beforehand in the DFT code, with the same PAW files. A threshold shift is the vacuum step of a blank, which is the same stack with a layer of HfO₂, less this stack's.", "check_against_measurements": "This method missed its check: for six elements, differences between mean shifts were 0.32 V off, where 0.25 was allowed and predicting no change gives 0.44. That supports a large change's direction, and not its size. The other quantities are unchecked. No measured shift was compared for Hg. No measured shift was compared for Zr.", "limits": "There is no silicon channel, gate metal or fixed charge, and the layer was put at the interface by hand. The potentials have no explicit long-range electrostatics. PET-MAD's energies favour large dipoles more than r²SCAN's do, so it probably exaggerates differences between layers. The slab's free faces can set its gap. The melt's height is fixed by an assumed volume for each oxide, which the added thickness mostly repeats.", "note": "This is one small glass. Its step scatters from glass to glass by 0.6 to 1.2 V, depending on the layer, so only the mean of many is a prediction. A state's shares are as the DFT code divides it among the atoms, and another division would give other shares.", "zero_of_the_shifts": "The blank only adds HfO₂ to HfO₂, which should shift nothing, yet its vacuum step lies 0.26 ± 0.05 V from that of the stack with no layer, for an unknown cause. So the zero of these shifts is unsure by about that much, and those from the blank were mostly more negative than the measured ones.", "threshold_shift_of_all_cells_V": {"mean": -0.465, "standard_error": 0.078, "cells": 104, "mean_from_the_stack_with_no_layer": -0.166}, "r2SCAN": {"vacuum_step_hafnia_less_silica_eV": -0.286, "slab_gap_eV": 1.341, "highest_filled_state_shares": {"O": 0.95, "Si": 0.0, "Hf": 0.04, "Hg": 0.0, "Zr": 0.0}, "lowest_empty_state_shares": {"O": 0.47, "Si": 0.02, "Hf": 0.01, "Hg": 0.48, "Zr": 0.02}, "threshold_shift_V": -1.572, "largest_force_left_eV_per_angstrom": 1.349, "dopants": {"Hg": {"effective_coordination_number": 3.98, "oxygen_bond_angstrom": 2.272, "share_of_its_oxygens_on_Si": 0.8, "share_of_its_oxygens_on_Hf": 0.3}, "Zr": {"effective_coordination_number": 4.7, "oxygen_bond_angstrom": 2.048, "share_of_its_oxygens_on_Si": 0.46, "share_of_its_oxygens_on_Hf": 0.46}}, "Si_O_Si_bridges": 41, "oxygens_on_one_Si": 15, "O_O_bonds": 0}, "structure_from_the_learned_potentials": {"cell_angstrom": [10.5, 10.5, 29.0], "elements": "O O Si O Si O O O O O Si Si O O O O O O O Si O O Si O O O O O Si O O O O Si O Si O Si O O Si O O O Si O O O Si O Si Si Si Si Si O O O O O O O O O Si Si Si Si O Si O Si Hf O O O Hf Hf O O O O O O Hf Hf O O O O O O O O O O O O O O O Hf Hf O O Hf Hf O O Hf Hf O O O Hf O O Hf Hf Hf O Hf O O O O O Hf O O Hf Hf O Hf O O O O Hf Hf O O Hf Hf O O O O O Hg O Zr O O O Zr O O Zr O Zr O O Zr Hg Zr", "tags": "0001001101111000001110110011010100000101011001001011111111001111100000001122122121212221211112212222221121111222212211221121211222112111121211121111111111111111111111", "positions_angstrom": [[3.497, 2.172, 6.149], [4.709, 10.22, 8.476], [0.591, 2.062, 8.511], [7.429, 2.574, 9.225], [2.102, 1.363, 6.159], [1.678, 7.81, 5.051], [0.825, 2.138, 10.095], [2.843, 3.597, 10.948], [9.574, 1.588, 8.167], [8.621, 0.397, 10.307], [6.061, 3.377, 9.033], [0.53, 4.752, 13.477], [5.468, 3.8, 10.472], [1.025, 2.388, 5.493], [9.637, 4.157, 6.242], [4.038, 8.484, 5.703], [7.383, 0.137, 8.118], [5.687, 0.768, 6.309], [4.684, 4.695, 12.632], [4.133, 4.525, 11.153], [9.665, 6.306, 10.415], [10.448, 8.305, 8.784], [4.476, 10.053, 10.099], [10.282, 6.127, 13.071], [1.365, 6.654, 7.431], [8.922, 6.267, 7.862], [8.236, 8.377, 9.845], [2.304, 7.76, 9.712], [2.509, 8.99, 5.809], [8.655, 8.592, 16.007], [2.26, 10.498, 5.284], [2.963, 10.34, 10.557], [4.19, 7.248, 8.079], [8.236, 1.189, 8.986], [9.948, 6.637, 5.516], [6.011, 10.142, 7.45], [7.526, 5.428, 5.822], [3.872, 7.324, 9.661], [5.747, 3.474, 6.223], [7.084, 2.138, 12.266], [4.978, 2.168, 6.763], [0.471, 3.881, 12.095], [7.903, 5.416, 12.127], [4.911, 2.234, 8.406], [9.001, 5.64, 6.37], [4.759, 8.451, 10.394], [5.216, 6.1, 6.184], [1.629, 1.094, 7.707], [8.704, 9.402, 11.145], [0.963, 3.523, 7.87], [6.416, 0.675, 12.298], [9.242, 7.27, 9.169], [5.807, 0.005, 15.233], [1.484, 2.843, 11.401], [9.124, 6.462, 11.967], [3.976, 5.898, 10.348], [5.579, 0.544, 13.691], [10.326, 9.702, 11.598], [6.573, 4.87, 8.276], [2.074, 9.091, 7.361], [6.176, 5.078, 18.341], [5.47, 0.471, 10.981], [7.513, 9.974, 12.242], [5.916, 2.532, 17.793], [9.942, 8.923, 16.938], [6.244, 4.941, 6.669], [4.938, 7.596, 6.711], [1.471, 7.997, 8.357], [6.199, 8.6, 6.983], [1.042, 6.544, 5.832], [1.518, 5.007, 5.549], [0.704, 3.779, 6.268], [9.642, 8.858, 19.856], [2.692, 10.216, 18.14], [6.301, 6.448, 22.134], [9.801, 3.924, 21.944], [6.309, 3.748, 19.806], [8.051, 5.332, 22.426], [8.047, 9.211, 23.88], [8.01, 7.828, 19.828], [6.301, 3.923, 21.942], [8.04, 4.845, 20.406], [2.801, 6.447, 22.136], [4.568, 2.556, 19.953], [4.55, 5.333, 22.426], [1.049, 0.085, 22.412], [8.054, 6.772, 23.946], [8.13, 10.279, 20.372], [9.8, 1.204, 22.126], [2.834, 7.516, 18.252], [9.604, 10.109, 18.06], [2.706, 2.248, 18.25], [4.51, 5.118, 20.297], [4.548, 9.212, 23.884], [4.551, 6.772, 23.949], [1.204, 5.116, 20.259], [6.298, 9.175, 21.93], [4.549, 3.958, 23.895], [9.801, 6.45, 22.124], [4.548, 1.516, 23.941], [9.801, 9.178, 21.928], [6.301, 7.922, 23.517], [4.621, 6.44, 18.648], [4.42, 10.397, 20.181], [2.801, 9.173, 21.93], [6.719, 7.512, 16.277], [9.626, 3.587, 19.82], [1.028, 10.362, 20.25], [7.891, 2.47, 19.589], [1.049, 5.332, 22.425], [9.801, 7.92, 23.511], [1.051, 3.959, 23.897], [1.05, 1.516, 23.943], [2.952, 5.065, 18.2], [2.801, 7.921, 23.517], [2.8, 1.199, 22.125], [1.01, 7.82, 20.042], [4.484, 1.076, 18.454], [9.8, 2.666, 23.524], [6.3, 2.665, 23.522], [3.019, 7.474, 15.466], [1.065, 1.139, 18.698], [8.049, 3.958, 23.898], [9.899, 4.945, 18.398], [2.799, 3.923, 21.941], [6.042, 7.962, 18.038], [7.099, 0.733, 15.904], [4.549, 0.083, 22.41], [1.046, 6.771, 23.946], [6.3, 1.2, 22.128], [9.446, 4.761, 16.44], [2.823, 3.698, 19.777], [8.05, 1.516, 23.945], [2.786, 8.918, 19.779], [4.603, 7.869, 20.09], [8.141, 3.269, 16.712], [4.432, 0.146, 16.143], [1.049, 9.211, 23.883], [1.128, 6.283, 18.579], [8.05, 0.086, 22.411], [6.731, 3.974, 14.546], [6.361, 0.12, 18.45], [6.431, 9.08, 19.797], [2.8, 2.665, 23.52], [10.169, 7.684, 17.95], [8.733, 7.998, 12.268], [1.695, 1.669, 12.477], [4.12, 3.866, 15.887], [7.921, 5.916, 16.107], [9.506, 1.829, 14.254], [6.054, 8.895, 15.058], [1.669, 10.247, 12.071], [2.005, 4.962, 14.044], [2.361, 9.7, 13.804], [10.091, 3.964, 14.598], [6.005, 4.174, 16.399], [5.113, 6.187, 16.361], [1.016, 2.591, 20.104], [6.611, 4.041, 12.678], [0.738, 9.434, 16.137], [7.867, 1.466, 17.729], [0.95, 5.592, 16.526], [9.931, 2.143, 18.132], [2.903, 5.446, 15.791], [8.998, 9.766, 14.118], [2.727, 9.311, 15.718]]}, "structure_after_r2SCAN": {"cell_angstrom": [10.5, 10.5, 29.0], "elements": "O O Si O Si O O O O O Si Si O O O O O O O Si O O Si O O O O O Si O O O O Si O Si O Si O O Si O O O Si O O O Si O Si Si Si Si Si O O O O O O O O O Si Si Si Si O Si O Si Hf O O O Hf Hf O O O O O O Hf Hf O O O O O O O O O O O O O O O Hf Hf O O Hf Hf O O Hf Hf O O O Hf O O Hf Hf Hf O Hf O O O O O Hf O O Hf Hf O Hf O O O O Hf Hf O O Hf Hf O O O O O Hg O Zr O O O Zr O O Zr O Zr O O Zr Hg Zr", "tags": "0001001101111000001110110011010100000101011001001011111111001111100000001122122121212221211112212222221121111222212211221121211222112111121211121111111111111111111111", "positions_angstrom": [[3.497, 2.172, 6.149], [4.709, 10.22, 8.476], [0.591, 2.062, 8.511], [7.415, 2.561, 9.281], [2.102, 1.363, 6.159], [1.678, 7.81, 5.051], [0.866, 1.998, 10.083], [2.809, 3.555, 10.915], [9.574, 1.588, 8.167], [8.656, 0.368, 10.294], [6.057, 3.37, 9.018], [0.38, 4.52, 13.376], [5.43, 3.765, 10.464], [1.025, 2.388, 5.493], [9.637, 4.157, 6.242], [4.038, 8.484, 5.703], [7.383, 0.137, 8.118], [5.687, 0.768, 6.309], [4.644, 4.69, 12.594], [4.067, 4.508, 11.121], [9.705, 6.255, 10.349], [10.448, 8.305, 8.784], [4.442, 10.018, 10.078], [10.192, 5.971, 13.048], [1.365, 6.654, 7.431], [8.922, 6.267, 7.862], [8.232, 8.358, 9.804], [2.296, 7.759, 9.716], [2.509, 8.99, 5.809], [8.495, 8.289, 15.91], [2.26, 10.498, 5.284], [2.956, 10.31, 10.608], [4.19, 7.248, 8.079], [8.236, 1.189, 8.986], [9.948, 6.637, 5.516], [6.011, 10.142, 7.45], [7.526, 5.428, 5.822], [3.857, 7.311, 9.651], [5.747, 3.474, 6.223], [7.065, 1.966, 12.36], [4.978, 2.168, 6.763], [0.352, 3.808, 11.902], [7.87, 5.282, 11.971], [4.911, 2.234, 8.406], [9.001, 5.64, 6.37], [4.754, 8.428, 10.391], [5.216, 6.1, 6.184], [1.629, 1.094, 7.707], [8.664, 9.372, 11.1], [0.963, 3.523, 7.87], [6.351, 0.495, 12.26], [9.254, 7.255, 9.142], [5.746, -0.379, 15.078], [1.456, 2.78, 11.374], [9.118, 6.302, 11.871], [3.952, 5.865, 10.298], [5.46, 0.274, 13.588], [10.191, 9.694, 11.873], [6.573, 4.87, 8.276], [2.074, 9.091, 7.361], [6.047, 4.641, 18.126], [5.485, 0.449, 10.901], [7.496, 9.859, 12.218], [5.866, 2.066, 17.526], [9.854, 8.556, 16.778], [6.244, 4.941, 6.669], [4.938, 7.596, 6.711], [1.471, 7.997, 8.357], [6.199, 8.6, 6.983], [1.042, 6.544, 5.832], [1.518, 5.007, 5.549], [0.704, 3.779, 6.268], [9.563, 8.418, 19.692], [2.52, 9.74, 17.834], [6.212, 5.992, 21.941], [9.712, 3.469, 21.751], [6.222, 3.358, 19.657], [7.962, 4.877, 22.233], [7.958, 8.756, 23.687], [7.934, 7.395, 19.592], [6.212, 3.468, 21.749], [7.958, 4.421, 20.192], [2.712, 5.992, 21.943], [4.517, 2.121, 19.709], [4.461, 4.878, 22.233], [0.96, -0.371, 22.219], [7.965, 6.317, 23.753], [8.053, 9.856, 20.134], [9.711, 0.749, 21.933], [2.74, 7.088, 18.044], [9.56, 9.741, 17.882], [2.631, 1.787, 18.061], [4.417, 4.668, 20.102], [4.459, 8.757, 23.691], [4.462, 6.316, 23.756], [1.07, 4.631, 20.058], [6.209, 8.72, 21.738], [4.46, 3.503, 23.702], [9.712, 5.995, 21.931], [4.459, 1.061, 23.748], [9.712, 8.723, 21.736], [6.212, 7.467, 23.324], [4.492, 6.013, 18.5], [4.302, 9.951, 19.905], [2.712, 8.718, 21.737], [6.548, 7.079, 16.115], [9.574, 3.2, 19.663], [0.966, 9.897, 20.036], [7.785, 2.061, 19.418], [0.96, 4.877, 22.232], [9.712, 7.465, 23.318], [0.962, 3.503, 23.704], [0.961, 1.061, 23.75], [2.832, 4.631, 18.019], [2.712, 7.466, 23.324], [2.71, 0.744, 21.932], [0.928, 7.349, 19.864], [4.412, 0.647, 18.222], [9.711, 2.211, 23.331], [6.211, 2.21, 23.33], [2.9, 7.176, 15.237], [0.97, 0.722, 18.53], [7.96, 3.503, 23.706], [9.802, 4.547, 18.215], [2.71, 3.468, 21.748], [5.917, 7.524, 17.866], [7.142, 0.333, 15.622], [4.46, -0.372, 22.217], [0.956, 6.316, 23.753], [6.211, 0.744, 21.935], [9.381, 4.426, 16.274], [2.743, 3.234, 19.6], [7.961, 1.061, 23.752], [2.682, 8.48, 19.59], [4.49, 7.426, 19.922], [8.117, 2.8, 16.43], [4.426, -0.199, 16.037], [0.96, 8.756, 23.69], [1.031, 5.849, 18.422], [7.961, -0.369, 22.218], [6.638, 3.775, 14.393], [6.319, -0.343, 18.206], [6.363, 8.629, 19.615], [2.711, 2.21, 23.327], [10.133, 7.306, 17.735], [8.666, 7.831, 12.148], [1.707, 1.669, 12.508], [3.989, 3.488, 15.669], [7.872, 5.595, 15.99], [8.088, 1.826, 14.31], [5.96, 8.53, 14.883], [1.642, 10.261, 12.123], [1.887, 4.656, 13.882], [2.4, 9.631, 13.763], [9.904, 3.685, 14.392], [5.824, 3.751, 16.256], [4.963, 5.793, 16.16], [0.959, 2.129, 19.938], [6.53, 3.991, 12.538], [0.521, 9.05, 15.768], [7.819, 1.013, 17.7], [0.851, 5.236, 16.324], [9.836, 1.754, 18.005], [2.806, 5.131, 15.622], [9.06, 8.929, 13.946], [2.609, 8.979, 15.669]]}, "run_times": ["melt and quench of 2 cells with the learned potential PET-MAD, 64 runs (166 atoms): 2,075 to 6,027 s each on 4 vCPUs (AMD EPYC, Intel Xeon).", "r²SCAN relaxation, 120 runs (166 atoms): 161 to 1,134 s each on 16 vCPUs (AMD EPYC, Intel Xeon).", "HSE06 single point, 3 runs (166 atoms): 475 to 554 s each on 16 vCPUs (AMD EPYC)."]}